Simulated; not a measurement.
{"step": "Ru(Me-amd)* → Ru* + Me-amd*", "abbreviations": {"Me-amd": "N,N'-dimethylacetamidinate, C4H9N2"}, "face": "Ru(10-11)", "about": "Part of a network of reactions for the thermal atomic layer deposition of Ru on itself. The slab was cut from the crystal at rev-vdW-DF2's lattice (a = 2.711, c = 4.276 Å), and is 6.5 Å thick, with its lowest 50% of atoms held. In rev-vdW-DF2 its surface energy is 10% above that of the lowest face that was tried, (0001). In rev-vdW-DF2's tests of this slab with Cl, CO and an adatom, a finer k-mesh than the energies' moved an energy of adsorption by up to 0.02 eV (1.0%), a wider cell (where the site was the same) by 0.008 eV (0.4%), and more held layers by 0.09 eV (4.8%), where the percentages are of those energies' mean size.", "method": "Plane-wave PAW DFT in our DFT code. rev-vdW-DF2 made the structures and vibrations, from starts that learned potentials proposed, and r²SCAN+rVV10, optB88-vdW and RPBE are single points on those structures. optB88-vdW is close kin to rev-vdW-DF2, so their agreement shows little, and RPBE has no dispersion, so it binds large fragments too weakly. A star marks what is adsorbed. Each fragment is alone in its cell on a clean face, where a film that grows is crowded and rough. Energies are electronic, with no zero-point energy unless they say so. The slab is Ru56, with its lowest 28 atoms held, in a cell of 0.93 nm² by 25 Å, with a dipole correction. Its k-mesh is 2×2 shifted for structures and 3×3 for energies, which are extrapolated from a Gaussian smearing of 0.2 eV. Each energy had a search for lower electronic states. rev-vdW-DF2's also tested for a magnet, and the other methods have spin only where it found one. Wavenumbers are with the slab held still, so by the reduced mass the stretch of a bond to one of its atoms is too low, by up to about half where that atom is much the lighter. Reactants and products are each at their lowest found, and apart, from runs that aren't among those timed here. Atoms count as bonded within 1.22 times the sum of their covalent radii plus 0.1 Å, and hollows of different stacking aren't told apart.", "search": "The learned potential PET-MAD began 32 scans, and refined the lowest, which it also tried at 24 other places. Another learned potential climbed from 32 copies of the lowest tops. DFT tried 3 of the lowest paths, and a lower one may exist. Moves between sites and conformers are taken to be faster than the step. One calculator jumped between all these structures, which is the likely cause of any warning on its trajectory's energy.", "known_errors": ["Against 15 barriers of small molecules on Ru, Rh, Ir and NiAl, derived from measurements (three are those of functionals that match molecular beams, one of them RPBE), the mean absolute error was 0.41 eV (46% of the mean size) in rev-vdW-DF2, 0.50 (55%) in r²SCAN+rVV10, 0.35 (39%) in optB88-vdW and 0.16 (18%) in RPBE. On average rev-vdW-DF2 put the 7 from the gas 0.56 eV (77%) too low, the 5 splittings on the surface 0.29 eV (31%) too low and the 3 recombinations 0.28 eV (22%) too high. In rev-vdW-DF2, 29 differences between them of over 0.2 eV (0.87 on average) were 58% off, and 86% had the right sign. So rev-vdW-DF2 missed our pass mark (0.2 eV and 25%, with differences under 50% off and 85% right in sign). RPBE met it. Trends between faces are barely tested. No measured case had a halogen, a precursor or a large ligand, or was on Mo or a silicide.", "In all 26 whole reactions that were checked against tabulated enthalpies (of metal halides, carbonyls and RuO₄), all four methods put the way from the gaseous precursor to the film too far uphill, by a mean 1.6 to 1.9 eV a molecule (47% to 57% of the mean size). Their spread doesn't show this error, and how it's shared among the steps is unknown.", "A random 162 steps were searched again on PET-MAD alone, about three times as hard and from another seed. In rev-vdW-DF2 its top was over 0.1 eV lower (about 14% of a typical barrier) in 24, and that much higher in 11. Only 10 of the lower ones were converged saddles that lead to the products, and those were at most 0.5 eV lower.", "As a test of the program alone, VASP made r²SCAN+rVV10 single points on the same structures for 1099 steps of smaller fragments without spin. Its barriers differed from our DFT code's by a mean 0.004 eV (0.6% of their mean size), and by at most 0.03."], "outcome": "The top is a saddle that was converged on DFT's forces, with a negative curvature along its mode. DFT relaxations from its two sides gave the structures before and after it. Those could stop at 0.05 eV/Å, so either may be a shelf and no true minimum.", "top_above_the_reactants_eV": {"rev-vdW-DF2": 0.44, "r²SCAN+rVV10": 0.54, "optB88-vdW": 0.33, "RPBE": -0.02, "range": "0.56 eV, 168% of their mean size (0.21 eV without RPBE)"}, "reaction_energy_eV": {"rev-vdW-DF2": -0.34, "r²SCAN+rVV10": -0.31, "optB88-vdW": -0.35, "RPBE": -0.46, "range": "0.15 eV, 41% of their mean size (0.04 eV without RPBE)", "signs": "agree"}, "rates": {"about": "By transition-state theory, at kT/h over the highest in free energy of the top and the two sides, with no tunnelling, diffusion or count of equivalent paths. Where two fragments meet, a constant is per site, and is to be multiplied by both coverages. The adsorbate's atoms vibrate harmonically on a rigid slab, with imaginary modes and those under 50 cm⁻¹ raised to that, which understates the entropy of what is loosely bound.", "°C": [200, 300, 400], "forward": {"rev-vdW-DF2_zero_point_change_to_the_top_eV": 0.0, "rev-vdW-DF2_prefactor_over_the_top_at_300_°C_per_s": "7.2e+13", "log10_rate_constant_per_s": {"rev-vdW-DF2": [9.1, 9.9, 10.6], "r²SCAN+rVV10": [8.1, 9.1, 9.8], "optB88-vdW": [10.3, 11.0, 11.4], "RPBE": [13.0, 13.1, 13.1], "range": [4.9, 4.0, 3.3], "range_without_RPBE": [2.2, 1.9, 1.6]}}, "backward": {"rev-vdW-DF2_zero_point_change_to_the_top_eV": -0.01, "rev-vdW-DF2_prefactor_over_the_top_at_300_°C_per_s": "4.2e+13", "log10_rate_constant_per_s": {"rev-vdW-DF2": [5.3, 6.8, 7.9], "r²SCAN+rVV10": [4.6, 6.2, 7.3], "optB88-vdW": [6.4, 7.7, 8.6], "RPBE": [8.0, 8.9, 9.6], "range": [3.4, 2.7, 2.3], "range_without_RPBE": [1.8, 1.5, 1.3]}}}, "in_rev-vdW-DF2": {"apart": {"Ru(Me-amd)*": "Ru to 4 Ru; N to 1 Ru; C to 1 Ru; N to 2 Ru", "Ru*": "Ru to 4 Ru", "Me-amd*": "N to 2 Ru (×2); C to 2 Ru"}, "along_the_path": {"before": {"eV_against_the_top_on_the_structures_mesh": -0.12, "parting_Ru1–N6_Å": 2.23, "bonded": "Ru to 4 Ru; N to 1 Ru (×2)"}, "top": {"eV_against_the_top_on_the_structures_mesh": 0.0, "parting_Ru1–N6_Å": 3.05, "bonded": "Ru to 4 Ru; N to 1 Ru (×2)"}, "after": {"eV_against_the_top_on_the_structures_mesh": -0.2, "parting_Ru1–N6_Å": 3.67, "bonded": "Ru to 4 Ru; N to 2 Ru; N to 1 Ru"}}, "at_the_top": {"bonds_to_the_slab_Å": {"Ru1–Ru(s)": [2.42, 2.47, 2.5, 2.55], "N6–Ru(s)": [2.11], "N12–Ru(s)": [2.06]}, "own_bonds_Å": {"C2–N6": 1.47, "N6–C7": 1.35, "C7–C8": 1.51, "C7–N12": 1.33, "N12–C13": 1.46}, "bader_charge_e": -0.45, "bader_charges_e": {"Ru1": -0.06, "C2": 0.31, "N6": -1.07, "C7": 1.0, "C8": 0.01, "N12": -1.09, "C13": 0.32}, "work_function_eV": {"clean": 5.2, "with_it": 3.65}, "d_band_centre_of_the_bonded_atoms_when_clean_eV": -1.38, "largest_move_of_a_slab_atom_Å": 0.16, "wavenumbers_cm-1": "44i 43 60 89 93 98 119 157 191 203 229 247 257 285 370 424 518 537 616 806 953 996 1014 1065 1072 1087 1118 1128 1340 1350 1367 1394 1396 1410 1415 1425 1437 1450 1471 2858 2877 2908 2933 2941 2958 2962 3023 3071", "structure_Å": "Ru1 0.00 0.00 1.49; C2 -3.14 0.85 2.79; H3 -2.57 0.35 3.60; H4 -4.07 1.27 3.20; H5 -3.42 0.05 2.07; N6 -2.34 1.86 2.08; C7 -2.08 3.00 2.76; C8 -2.43 3.09 4.22; H9 -2.27 2.14 4.74; H10 -3.50 3.35 4.34; H11 -1.85 3.87 4.73; N12 -1.57 4.05 2.11; C13 -1.23 5.26 2.87; H14 -2.13 5.75 3.28; H15 -0.74 5.97 2.18; H16 -0.51 5.05 3.68; Ru(s) 1.03 1.45 -0.23; Ru(s) 1.06 -1.34 -0.23; Ru(s) -1.59 1.48 0.15; Ru(s) -1.56 -1.35 0.07; Ru(s) -1.57 4.14 0.06"}}, "run_times": ["a search for a fragment's poses with the learned potential PET-MAD (72 atoms): 753 s on 16 vCPUs (AMD EPYC).", "a search for a step's saddles with the learned potential PET-MAD (72 atoms): 1,185 s on 16 vCPUs (Intel Xeon).", "rev-vdW-DF2 search for a saddle and its ends in our DFT code, with the learned potential PET-MAD choosing the steps (72 atoms): 2,499 s on 16 vCPUs (Intel Xeon).", "rev-vdW-DF2 relaxation of a slab in our DFT code (56 atoms): 27 s on 16 vCPUs (AMD EPYC).", "rev-vdW-DF2 single point on a slab in our DFT code, with a search for lower electronic states, 3 runs (56 to 72 atoms): 19 to 860 s each on 16 vCPUs (AMD EPYC, Intel Xeon).", "r²SCAN+rVV10 single point on a slab in our DFT code, with a search for lower electronic states, 2 runs (56 to 72 atoms): 107 to 167 s each on 16 vCPUs (AMD EPYC).", "optB88-vdW single point on a slab in our DFT code, with a search for lower electronic states, 2 runs (56 to 72 atoms): 68 to 76 s each on 16 vCPUs (AMD EPYC, Intel Xeon).", "RPBE single point on a slab in our DFT code, with a search for lower electronic states, 2 runs (56 to 72 atoms): 29 to 60 s each on 16 vCPUs (AMD EPYC).", "searches for saddles and their ends with a learned potential, and not DFT (72 atoms): 18 s on one shared H100.", "rev-vdW-DF2 force constants of an adsorbate by finite differences in our DFT code, 3 runs (72 atoms): 551 to 1,202 s each on 16 vCPUs (Intel Xeon)."]}